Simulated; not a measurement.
{"formula": "Sn6Se5S", "space_group": "C2/m", "property": "phonon spectrum", "method": {"name": "harmonic phonons by finite displacements in r²SCAN+rVV10", "program": "Our DFT code for the forces and phonopy 4.13 for the interpolation, with our own scripts for the force constants and sums", "known_error": "In our tests of r²SCAN, 11 of 136 crystals with a measured structure had an imaginary mode, and in 7 crystals whose lowest mode was at 20i to 73i cm⁻¹, VASP's lay within 9 cm⁻¹ of it."}, "notes": ["The force constants are from frozen waves at 6 distinct wavevectors, on a superlattice that is at least 14 Å across.", "The electrons are smeared by 0.15 eV, which weakens any anomaly that comes from the Fermi surface.", "The zone's boundary is listed only where a wave doubles the cell.", "In a metal an imaginary mode can depend on the functional: in our test on a compound without moments, one of about 70i cm⁻¹ in r²SCAN was a real 75 in PBEsol.", "The k-points can move a metal's low modes far: in our tests a denser mesh raised one by half in one metal, and made a large imaginary one real in another.", "The dispersion's lines are in the reciprocal axes of the conventional cell, and run from Γ up to the wave that doubles the primitive cell. A point with * is interpolated, which is least sure for the lowest branches, and can make a real mode imaginary.", "A negative frequency is an imaginary one.", "Wavevectors q are in the reciprocal axes of the conventional cell. After ≡ comes the shortest equivalent one.", "The values leave out spin–orbit coupling.", "The remaining notes are on the crystal's structure and ground state.", "The ground state's two gaps alone don't show whether spin–orbit coupling has inverted the bands."], "caution": "Some of these results are doubtful; see the notes after them.", "structure": {"cell": {"a": 7.289, "b": 12.637, "c": 7.292, "beta": 109.5}, "sites": [["Sn", "4i", 0.2554, 0, 0.7449], ["Sn", "8j", 0.246, 0.3364, 0.7475], ["Se", "2a", 0, 0, 0], ["Se", "4g", 0, 0.33, 0], ["Se", "4h", 0, 0.1654, 0.5], ["S", "2d", 0, 0.5, 0.5]], "relaxed_in": "r²SCAN+rVV10", "starting_structure": "a calculated one from the Alexandria database"}, "values": {"has_imaginary_modes": true, "most_imaginary_frequency_cm-1": -54, "most_imaginary_at": "Γ", "highest_frequency_cm-1": 186, "optical_frequencies_at_gamma_cm-1": [-54, -45, -44, 40, 54, 57, 61, 62, 62, 64, 66, 71, 71, 73, 74, 80, 85, 95, 98, 104, 107, 113, 113, 114, 125, 132, 132, 133, 133, 139, 155, 156, 160], "frequencies_at_zone_boundary_cm-1": {"q = (1, 0, 0) ≡ (0, 1, 0)": [-49, -14, -11, 38, 39, 47, 54, 57, 57, 57, 62, 62, 64, 65, 66, 71, 72, 79, 81, 86, 92, 95, 95, 99, 113, 114, 116, 128, 133, 134, 136, 139, 154, 157, 162, 178], "q = (1/2, 1/2, 1/2)": [-39, -23, -15, 45, 47, 49, 50, 53, 55, 57, 58, 58, 62, 64, 66, 69, 72, 81, 82, 89, 89, 95, 102, 106, 117, 118, 121, 125, 132, 133, 134, 138, 148, 157, 161, 170], "q = (0, 0, 1/2)": [37, 39, 43, 44, 47, 50, 58, 58, 62, 63, 63, 67, 74, 74, 75, 77, 80, 85, 98, 101, 103, 106, 106, 110, 115, 115, 115, 118, 121, 125, 133, 133, 154, 156, 162, 184], "q = (1/2, 1/2, 0)": [39, 42, 44, 46, 51, 56, 58, 60, 60, 60, 65, 66, 69, 72, 73, 74, 89, 92, 94, 99, 100, 103, 104, 112, 112, 113, 114, 117, 118, 126, 133, 134, 152, 153, 154, 175], "q = (1, 0, 1/2) ≡ (0, 1, 1/2)": [43, 45, 47, 47, 52, 53, 55, 57, 59, 60, 61, 63, 68, 68, 71, 75, 90, 94, 95, 97, 98, 104, 105, 109, 110, 114, 121, 122, 125, 127, 134, 137, 140, 152, 159, 161]}, "dispersion_cm-1": {"(ζ, 0, 0)": {"ζ = 0": [-54, -45, -44, 0, 0, 0, 40, 54, 57, 61, 62, 63, 64, 66, 71, 71, 73, 74, 80, 85, 95, 98, 104, 107, 113, 113, 114, 125, 132, 132, 133, 133, 139, 155, 156, 160], "ζ = 1/2*": [29, 37, 44, 44, 47, 48, 53, 57, 59, 59, 61, 66, 68, 73, 82, 89, 89, 92, 95, 98, 98, 102, 104, 104, 108, 114, 118, 119, 122, 123, 131, 141, 148, 154, 159, 173], "ζ = 1": [-49, -14, -11, 38, 39, 47, 54, 57, 57, 57, 62, 62, 64, 65, 66, 71, 72, 79, 81, 86, 92, 95, 95, 99, 113, 114, 116, 128, 133, 134, 136, 139, 154, 157, 162, 178]}, "(0, ζ, 0)": {"ζ = 0": [-54, -45, -44, 0, 0, 0, 40, 54, 57, 61, 62, 63, 64, 66, 71, 71, 73, 74, 80, 85, 95, 98, 104, 107, 113, 113, 114, 125, 132, 132, 133, 133, 139, 155, 156, 160], "ζ = 1/2*": [-48, -14, 13, 19, 35, 39, 52, 52, 59, 60, 60, 62, 65, 66, 68, 70, 70, 77, 81, 83, 87, 91, 94, 99, 113, 122, 122, 126, 128, 132, 133, 137, 140, 157, 159, 171], "ζ = 1": [-49, -14, -11, 38, 39, 47, 54, 57, 57, 57, 62, 62, 64, 65, 66, 71, 72, 79, 81, 86, 92, 95, 95, 99, 113, 114, 116, 128, 133, 134, 136, 139, 154, 157, 162, 178]}, "(0, 0, ζ)": {"ζ = 0": [-54, -45, -44, 0, 0, 0, 40, 54, 57, 61, 62, 63, 64, 66, 71, 71, 73, 74, 80, 85, 95, 98, 104, 107, 113, 113, 114, 125, 132, 132, 133, 133, 139, 155, 156, 160], "ζ = 1/4*": [-8, 17, 38, 44, 45, 49, 53, 54, 61, 62, 63, 65, 65, 66, 73, 76, 77, 80, 85, 96, 98, 98, 103, 106, 109, 112, 115, 117, 120, 129, 131, 133, 140, 156, 157, 182], "ζ = 1/2": [37, 39, 43, 44, 47, 50, 58, 58, 62, 63, 63, 67, 74, 74, 75, 77, 80, 85, 98, 101, 103, 106, 106, 110, 115, 115, 115, 118, 121, 125, 133, 133, 154, 156, 162, 184]}}, "density_of_states": {"bin_width_cm-1": 10, "percent_of_modes": [0, 1, 2, 4, 8, 10, 11, 7, 8, 8, 7, 7, 8, 6, 2, 3, 3, 2, 0], "percent_imaginary": 2.0}, "mean_frequency_cm-1": null, "zero_point_energy_meV_per_atom": null, "vibrational_entropy_J_per_K_mol_atoms": null, "isochoric_heat_capacity_J_per_K_mol_atoms": null}, "ground_state": {"method": "r²SCAN+rVV10", "program": "our DFT code", "energy_above_hull_meV_per_atom": 54, "magnetic_order": "none"}, "notes_on_the_results": {"notes": ["The imaginary modes weren't calculated again with more k-points, although too few can make one where the bands are steep.", "There are imaginary modes at 3 of the 6 wavevectors that were calculated. The lowest calculated mode is 54i cm⁻¹ at Γ. It has 41% of its kinetic energy on Sn, 40% on Se and 19% on S. S moves furthest. So the crystal, as calculated, would distort at 0 K, unless zero-point motion prevents it. Heat can make such a structure stable, which harmonic phonons can't show.", "The sums over the modes don't count as values, since they need every mode to be real. With every imaginary mode, which is 2.0% of all, taken as a real one of the same size, the sums over the zone give a mean frequency of 89 cm⁻¹, a zero-point energy of 16.6 meV per atom, and at 298 K an entropy of 49.2 and a heat capacity of 24.5 J/(K·mol of atoms).", "It's calculated as a metal, without LO–TO splitting, so if the real crystal has a gap, the top of each band of modes may be too low.", "The remaining notes are on the crystal's structure and ground state.", "The ground state's bands, in r²SCAN+rVV10, touch or overlap only slightly, and that functional can close a real gap."]}, "run_times": {"this_property": ["Our DFT code, r²SCAN+rVV10 single point, 99 runs: from 12 s (12 atoms, 192 k-points) to 2.4 min (24 atoms, 96 k-points) on 16 vCPUs, summing to 81 min.", "phonopy, phonon spectrum and thermal properties from given force constants (12 atoms): 2 s on 4 vCPUs (AMD EPYC).", "phonopy, phonon density of states from given force constants (12 atoms): 2 s on 4 vCPUs (AMD EPYC).", "phonopy, phonon dispersion from given force constants (12 atoms): 2 s on 4 vCPUs (AMD EPYC).", "Together these used 22 vCPU-hours."]}}